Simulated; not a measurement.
{"formula": "Ho2SiO4S", "space_group": "Pbcm", "property": "phonon spectrum", "method": {"name": "harmonic phonons by finite displacements in r²SCAN", "program": "Our DFT code for the forces and phonopy 4.13 for the interpolation, with our own scripts for the force constants and sums", "known_error": "In our tests of r²SCAN on insulators without moments, the highest optical frequency at Γ, without any longitudinal shift, was typically 1.3% from the measured one (91 crystals) and the entropy at 298 K 1.2% (62), with nine in ten within about 6 and 4%, but one soft polar mode was 30% too low."}, "notes": ["The force constants are from frozen waves at 8 distinct wavevectors, on a superlattice that is at least 12 Å across.", "The LO–TO splitting is from Born charges and ε∞ found by perturbation theory in our DFT code with r²SCAN.", "The optical frequencies at Γ are without the shift of the longitudinal modes.", "The sums over the modes are given whether or not the crystal survives to each temperature, and leave out anharmonicity and thermal expansion.", "The sums also lack the part of the 4f electrons that are held in the core.", "An instability between the calculated wavevectors could be missed, as could a weak one to a uniform strain.", "The Debye temperature is that of a Debye spectrum with the same mean frequency, and can lie far from the usual one, which rests on the sound waves.", "The dispersion's lines are in the reciprocal axes of the conventional cell, and run from Γ up to the wave that doubles the primitive cell. A point with * is interpolated, which is least sure for the lowest branches, and can make a real mode imaginary. At ζ = 0 the longitudinal modes have their shift for that direction. Only the lowest and the highest modes are listed, and … stands for the rest.", "Wavevectors q are in the reciprocal axes of the conventional cell.", "Our tests of these vibrations against measurement had no crystal with a partly filled 4f shell in the core.", "The remaining notes are on the crystal's structure and ground state.", "Ho is calculated as trivalent, with its 4f electrons held in the core, so their moment and levels are left out. Its PAW file is pslibrary's, regenerated with an added f projector that was set by agreement with VASP.", "The gap in r²SCAN is usually too narrow, but the 4f levels that are left out, above all Pr's and Tb's, can really lie inside a wide gap, and make the real one narrower still."], "values": {"has_imaginary_modes": false, "highest_frequency_cm-1": 1030, "optical_frequencies_at_gamma_cm-1": [64, 74, 75, 77, 82, 82, 88, 92, 103, 104, 112, 113, 119, 120, 123, 134, 137, 139, 141, 155, 156, 167, 168, 180, 186, 187, 195, 221, 222, 227, 230, 232, 243, 243, 248, 251, 252, 259, 260, 265, 266, 267, 274, 275, 288, 290, 296, 302, 318, 322, 323, 325, 329, 337, 355, 356, 357, 361, 375, 389, 414, 430, 446, 447, 462, 465, 478, 501, 528, 530, 531, 542, 554, 564, 570, 572, 595, 859, 861, 867, 873, 875, 881, 881, 906, 939, 947, 948, 948, 955, 962, 963, 999], "highest_longitudinal_frequency_at_gamma_cm-1": 1022, "frequencies_at_zone_boundary_cm-1": {"q = (0, 0, 1/2)": [45, 45, 45, 45, 69, 69, 80, 80, 96, 96, 98, 98, 98, 98, 114, 114, 123, 123, 131, 131, 145, 145, 148, 148, 168, 168, 190, 190, 206, 206, 227, 227, 227, 227, 246, 246, 251, 251, 259, 259, 261, 261, 269, 269, 276, 276, 283, 283, 295, 295, 318, 318, 320, 320, 327, 327, 343, 343, 355, 355, 368, 368, 403, 403, 445, 445, 455, 455, 472, 472, 515, 515, 535, 535, 554, 554, 567, 567, 585, 585, 865, 865, 869, 869, 880, 880, 894, 894, 948, 948, 954, 954, 959, 959, 993, 993], "q = (1/2, 0, 0)": [58, 61, 66, 71, 72, 81, 83, 84, 87, 91, 92, 97, 117, 123, 127, 128, 131, 131, 133, 146, 154, 157, 160, 161, 177, 178, 184, 193, 195, 202, 210, 212, 224, 229, 233, 240, 241, 249, 250, 253, 259, 259, 267, 275, 275, 278, 281, 293, 294, 294, 309, 316, 317, 324, 333, 342, 351, 355, 356, 362, 370, 382, 390, 390, 418, 429, 442, 457, 464, 486, 486, 516, 532, 536, 543, 565, 572, 591, 594, 604, 860, 866, 870, 875, 876, 878, 891, 894, 930, 936, 948, 949, 949, 974, 975, 1030], "q = (0, 1/2, 0)": [63, 63, 73, 73, 81, 81, 98, 98, 104, 104, 108, 108, 111, 111, 118, 118, 122, 122, 132, 132, 150, 150, 162, 162, 165, 165, 171, 171, 179, 179, 216, 216, 238, 238, 241, 241, 253, 253, 257, 257, 273, 273, 275, 275, 280, 280, 285, 285, 298, 298, 304, 304, 309, 309, 328, 328, 330, 330, 358, 358, 373, 373, 388, 388, 453, 453, 472, 472, 483, 483, 509, 509, 524, 524, 551, 551, 569, 569, 586, 586, 862, 862, 871, 871, 880, 880, 924, 924, 938, 938, 953, 953, 957, 957, 985, 985], "q = (1/2, 0, 1/2)": [65, 65, 75, 75, 76, 76, 88, 88, 90, 90, 98, 98, 114, 114, 121, 121, 128, 128, 150, 150, 153, 153, 169, 169, 170, 170, 197, 197, 200, 200, 214, 214, 220, 220, 239, 239, 245, 245, 247, 247, 265, 265, 274, 274, 277, 277, 278, 278, 299, 299, 304, 304, 322, 322, 342, 342, 345, 345, 359, 359, 381, 381, 386, 386, 431, 431, 443, 443, 475, 475, 501, 501, 538, 538, 551, 551, 584, 584, 597, 597, 865, 865, 870, 870, 882, 882, 888, 888, 935, 935, 942, 942, 966, 966, 999, 999], "q = (0, 1/2, 1/2)": [69, 69, 69, 69, 86, 86, 86, 86, 106, 106, 106, 106, 111, 111, 111, 111, 138, 138, 138, 138, 150, 150, 150, 150, 168, 168, 168, 168, 206, 206, 206, 206, 236, 236, 236, 236, 260, 260, 260, 260, 272, 272, 272, 272, 284, 284, 284, 284, 297, 297, 297, 297, 322, 322, 322, 322, 338, 338, 338, 338, 382, 382, 382, 382, 463, 463, 463, 463, 495, 495, 495, 495, 540, 540, 540, 540, 578, 578, 578, 578, 866, 866, 866, 866, 900, 900, 900, 900, 946, 946, 946, 946, 974, 974, 974, 974], "q = (1/2, 1/2, 0)": [72, 72, 75, 75, 80, 80, 90, 90, 103, 103, 113, 113, 120, 120, 125, 125, 138, 138, 145, 145, 162, 162, 171, 171, 176, 176, 188, 188, 196, 196, 215, 215, 224, 224, 226, 226, 247, 247, 249, 249, 263, 263, 273, 273, 285, 285, 288, 288, 294, 294, 306, 306, 312, 312, 334, 334, 335, 335, 358, 358, 364, 364, 380, 380, 450, 450, 461, 461, 466, 466, 498, 498, 535, 535, 567, 567, 575, 575, 593, 593, 860, 860, 873, 873, 879, 879, 901, 901, 930, 930, 948, 948, 968, 968, 995, 995], "q = (1/2, 1/2, 1/2)": [73, 73, 73, 73, 82, 82, 82, 82, 111, 111, 111, 111, 127, 127, 127, 127, 141, 141, 141, 141, 164, 164, 164, 164, 182, 182, 182, 182, 211, 211, 211, 211, 222, 222, 222, 222, 251, 251, 251, 251, 269, 269, 269, 269, 285, 285, 285, 285, 303, 303, 303, 303, 317, 317, 317, 317, 345, 345, 345, 345, 374, 374, 374, 374, 456, 456, 456, 456, 481, 481, 481, 481, 552, 552, 552, 552, 585, 585, 585, 585, 866, 866, 866, 866, 891, 891, 891, 891, 938, 938, 938, 938, 982, 982, 982, 982]}, "dispersion_cm-1": {"(ζ, 0, 0)": {"ζ = 0": [0, 0, 0, 64, 74, 75, 77, 82, 82, 88, 92, 103, 109, 112, 113, 119, 120, "…", 948, 955, 963, 999, 1022], "ζ = 1/4*": [38, 44, 61, 65, 68, 73, 76, 85, 88, 98, 104, 107, 110, 111, 114, "…", 952, 956, 967, 986, 1026], "ζ = 1/2": [58, 61, 66, 71, 72, 81, 83, 84, 87, 91, 92, 97, 117, 123, 127, "…", 948, 949, 949, 974, 975, 1030]}, "(0, ζ, 0)": {"ζ = 0": [0, 0, 0, 64, 74, 75, 82, 82, 82, 88, 92, 104, 110, 113, 117, 119, 120, "…", 948, 955, 962, 963, 1008], "ζ = 1/4*": [36, 40, 70, 73, 81, 81, 82, 85, 94, 96, 101, 106, 111, 112, 114, "…", 952, 956, 959, 971, 999], "ζ = 1/2": [63, 63, 73, 73, 81, 81, 98, 98, 104, 104, 108, 108, 111, 111, 118, 118, 122, 122, 132, 132, 150, 150, 162, 162, 165, 165, 171, 171, 179, 179, "…", 924, 924, 938, 938, 953, 953, 957, 957, 985, 985]}, "(0, 0, ζ)": {"ζ = 0": [0, 0, 0, 67, 74, 75, 77, 82, 82, 88, 92, 103, 104, 112, 113, 119, 122, "…", 955, 962, 963, 982, 999], "ζ = 1/4*": [23, 24, 44, 62, 64, 75, 76, 82, 84, 93, 93, 101, 102, 109, 114, "…", 956, 960, 962, 986, 998], "ζ = 1/2": [45, 45, 45, 45, 69, 69, 80, 80, 96, 96, 98, 98, 98, 98, 114, 114, 123, 123, 131, 131, 145, 145, 148, 148, 168, 168, 190, 190, 206, 206, "…", 894, 894, 948, 948, 954, 954, 959, 959, 993, 993]}}, "density_of_states": {"bin_width_cm-1": 100, "percent_of_modes": [10, 21, 22, 14, 7, 9, 0, 0, 7, 9, 0]}, "mean_frequency_cm-1": 382, "mean_frequency_by_element_cm-1": {"Ho": 128, "Si": 599, "O": 493, "S": 232}, "debye_temperature_of_the_mean_frequency_K": 733, "widest_gap_cm-1": 255, "branch_groups": [{"branches": 80, "range_cm-1": [0, 604], "kinetic_energy_percent": {"O": 46, "Ho": 30, "S": 15}}, {"branches": 16, "range_cm-1": [859, 1030], "kinetic_energy_percent": {"O": 69, "Si": 31}}], "zero_point_energy_meV_per_atom": 71.1, "vibrational_free_energy_meV_per_atom": {"50 K": 71, "100 K": 69, "200 K": 59, "298 K": 41, "600 K": -48, "1000 K": -220}, "vibrational_entropy_J_per_K_mol_atoms": {"50 K": 1.6, "100 K": 5.6, "200 K": 13.9, "298 K": 20.6, "600 K": 35.2, "1000 K": 47.2}, "isochoric_heat_capacity_J_per_K_mol_atoms": {"50 K": 3.4, "100 K": 8.6, "200 K": 15.1, "298 K": 18.5, "600 K": 22.7, "1000 K": 24.0}, "isochoric_specific_heat_at_298_K_J_per_g_K": 0.327, "mean_on_site_force_constant_N_per_m": {"Ho": 198, "Si": 750, "O": 290, "S": 115}, "rms_displacement_along_one_axis_at_298_K_Å": {"Ho": 0.068, "Si": 0.059, "O": 0.075, "S": 0.09}, "rms_displacement_along_one_axis_at_0_K_Å": {"Ho": 0.031, "Si": 0.039, "O": 0.053, "S": 0.052}, "rms_displacement_by_axis_at_298_K_Å": {"Ho": {"a": 0.067, "b": 0.063, "c": 0.072}, "Si": {"a": 0.057, "b": 0.059, "c": 0.059}, "O": {"a": 0.074, "b": 0.075, "c": 0.075}, "S": {"a": 0.09, "b": 0.1, "c": 0.077}}}, "structure": {"cell": {"a": 6.016, "b": 6.866, "c": 10.594}, "sites": [["Ho", "4c", 0.1129, 0.25, 0], ["Ho", "4d", 0.3482, 0.528, 0.25], ["Si", "4c", 0.6182, 0.25, 0], ["O", "8e", 0.2182, 0.5669, 0.0294], ["O", "8e", 0.455, 0.2395, 0.6224], ["S", "4d", 0.0384, 0.8295, 0.25]], "relaxed_in": "r²SCAN", "starting_structure": "a measured one from the Crystallography Open Database"}, "ground_state": {"method": "r²SCAN", "program": "our DFT code", "energy_above_hull_meV_per_atom": 0, "magnetic_order_without_4f_moments": "none"}, "notes_on_the_results": {"notes": ["The zone's boundary is listed only where a wave doubles the cell. The softest mode there has 78% of its kinetic energy on Ho and 11% on O, and moves the atoms mostly along a. Ho moves furthest."]}, "run_times": {"this_property": ["Our DFT code, r²SCAN single point, 119 runs: from 16 s (32 atoms, 64 k-points) to 77 s (64 atoms, 32 k-points) on 16 vCPUs, summing to 93 min.", "Our DFT code, r²SCAN DFPT permittivity and Born charges with their ground state (32 atoms, 24 k-points, 192-point k-mesh for the field's response in a reduced basis): 4.0 min on 16 vCPUs (AMD EPYC).", "phonopy, phonon spectrum and thermal properties from given force constants (32 atoms): 5 s on 4 vCPUs (AMD EPYC).", "phonopy, phonon density of states from given force constants (32 atoms): 3 s on 4 vCPUs (AMD EPYC).", "phonopy, phonon dispersion from given force constants (32 atoms): 2 s on 4 vCPUs (AMD EPYC).", "Together these used 26 vCPU-hours."]}}